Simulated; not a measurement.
{"formula": "Ba2AgSb", "space_group": "Amm2", "property": "band gap", "method": {"name": "HSE06, without phonons or spin–orbit coupling, but for the values that name the coupling", "program": "dft", "known_error": "In our tests HSE06 closed several narrow gaps, of up to 0.3 eV, and an optical one of 0.75 eV. A zero can also be false where the real crystal has a lower symmetry."}, "caution": "The crystal's structure or ground state is in some doubt; see the notes after the results.", "values": {"band_gap_eV": 0.0, "band_gap_with_spin_orbit_eV": 0.0}, "structure": {"cell": {"a": 4.943, "b": 4.76, "c": 12.625}, "sites": [["Ba", "2a", 0, 0, 0], ["Ba", "2b", 0.5, 0, 0.2729], ["Ag", "2a", 0, 0, 0.709], ["Sb", "2b", 0.5, 0, 0.5606]], "relaxed_in": "r²SCAN+rVV10", "starting_structure": "a calculated one from the Alexandria database"}, "ground_state": {"method": "r²SCAN+rVV10", "program": "dft", "energy_above_hull_meV_per_atom": 96, "band_gap_eV": 0.0, "band_gap_with_spin_orbit_eV": 0.0, "magnetic_order": "none"}, "notes_on_the_results": {"notes": ["The valence and conduction bands overlap, by at least 0.10 eV.", "When HSE06 is made self-consistent with spin–orbit coupling, any gap is still under 0.05 eV.", "The remaining notes are on the crystal's structure and ground state.", "Another structure of this formula, one from the Materials Project in space group Fm-3m, lies 47 meV per atom below the crystal.", "The ground state's bands, in r²SCAN+rVV10, touch or overlap only slightly, and that functional can close a real gap."]}, "run_times": {"this_property": ["HSE06 single point with band energies (4 atoms, 162 k-points, bands at 9 k-points): 33 s on 16 vCPUs (Intel Xeon).", "HSE06+SOC single point with band energies (4 atoms, 162 k-points, bands at 2 k-points): 2.3 min on 16 vCPUs (AMD EPYC).", "Together these used 46 vCPU-minutes."]}}